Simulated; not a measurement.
{"formula": "Ti3GeO8", "space_group": "C222", "property": "point defect", "of": {"defect": "interstitial Ge"}, "method": {"name": "HSE06 supercell at one k-point, with the atoms held where r²SCAN left them after a search in PBEsol, and corrected for its size", "program": "VASP 6.6.1, with our DFT code for the band gap and the permittivities, and pydefect 0.10.1 for the correction", "known_error": "This sort of defect wasn't checked systematically, but donors' levels deeper than 0.1 eV were 0.3 eV from measured ones on average, and anion vacancies' 0.5 eV."}, "notes": ["Charges from +4 to 0 were calculated, in a supercell of 72 atoms whose images lie 9.6 Å apart. There, at one mean-value k-point, away from Γ, VASP relaxed 19 defect structures with PBEsol, and then, with r²SCAN, the best at each charge that the defect held. A relaxation stops, often at its first step in the second functional, once it is predicted to gain under 4 meV more in the first or 8 meV in the second, and that gain is counted. One that runs out of steps may have up to 50 meV left. The size correction (after Kumagai and Oba) uses a static permittivity of 21 to 34 by axis.", "Only its likeliest places were calculated, so a lower one may have been missed. Only the nearest neighbours are listed, so longer bonds may be left out.", "In such a compound of Ti, HSE06's gap may be too wide as well as too narrow, and the levels' depths err with it.", "The remaining notes are on the crystal's structure and ground state.", "The gap in r²SCAN is typically 20 to 30% too narrow, by our tests."], "caution": "Some of these results are doubtful; see the notes after them.", "values": {"host_band_gap_eV": 3.96, "stable_charges": null, "transition_levels": [{"charges": "+4/+2", "above_valence_band_eV": null, "below_conduction_band_eV": null}, {"charges": "+2/+1", "above_valence_band_eV": null, "below_conduction_band_eV": null}, {"charges": "+1/0", "above_valence_band_eV": null, "below_conduction_band_eV": null}]}, "structure": {"cell": {"a": 5.296, "b": 9.565, "c": 5.297}, "sites": [["Ti", "2a", 0, 0, 0], ["Ti", "4k", 0.25, 0.25, 0.7498], ["Ge", "2c", 0.5, 0, 0.5], ["O", "4g", 0, 0.2047, 0], ["O", "4h", 0, 0.301, 0.5], ["O", "8l", 0.2472, 0.4593, 0.7456]], "relaxed_in": "r²SCAN", "starting_structure": "a calculated one from the Alexandria database"}, "ground_state": {"method": "r²SCAN", "program": "our DFT code", "energy_above_hull_meV_per_atom": 30, "magnetic_order": "none"}, "notes_on_the_results": {"notes": ["VASP then ran HSE06 on three of the defect's structures and on the perfect cell, with the atoms held. Those are the states that were stable in r²SCAN or might become so, and the hybrid hasn't tested any other charge. The valence-band top is the perfect cell's highest level, moved by r²SCAN's step from its k-point to the true top, and the gap of 4.0 eV is HSE06's by our DFT code.", "As the Fermi level rises through the gap, the defect's charge seems to go from +4 to +2, then +1, then 0. (+4/+2) isn't settled: at a charge of +3, the study in r²SCAN, with self-interaction taken out, traps its electron, and the hybrid binds it less than that study does, and by under 0.6 eV if at all, on a structure from that study. Whatever that state's energy, the charges +4 and +2 cross 3.61 eV above the valence-band top and 0.35 eV below the conduction-band bottom. The charge of +2 may not be stable at all, since the state at a charge of +3 may lie lower. (+2/+1) isn't settled: at a charge of +1, its electron might trap itself in so polar a crystal, and no distortion that would trap it was calculated. (+1/0) isn't settled: at a charge of +1, its electron might trap itself in so polar a crystal, and no distortion that would trap it was calculated. It isn't known whether the defect can turn negative.", "Counting from the valence-band top, the study from r²SCAN's energies, in the same gap, has (+4/+3) at 3.44 eV; (+3/+2) at 3.44 eV; (+2/+1) not settled; (+1/0) not settled. That study's energy at a charge of +3 isn't plain r²SCAN's, whose self-interaction tends to spread a carrier. The trapped electron's energy is taken from its orbital, as calculated in the same structure without that carrier. Not all of that study's levels are settled.", "At a charge of +2, it has 4 O at 1.86 to 1.99 Å. At a charge of +4, it has 5 O at 1.80 to 1.84 Å, and one O atom has moved 0.7 Å towards it.", "With self-interaction taken out, the study in r²SCAN traps an electron 0.53 eV from the conduction-band bottom, at a charge of +3. Methods can differ by half an eV or more on such a carrier, even on one structure.", "These further numbers aren't settled. A state at a charge of +3 isn't counted, since a carrier is bound less than in r²SCAN with its self-interaction taken out. If it is counted, then by HSE06's own states, at +4, +3 and +2, the metastable (+4/+3) lies 0.26 eV below the conduction-band bottom."]}, "run_times": {"this_property": ["Our DFT code, r²SCAN single point (12 atoms, 72 k-points): 13 s on 4 vCPUs (Intel Xeon Platinum 8259CL).", "Our DFT code, HSE06 single point with band energies (12 atoms, 90 k-points, bands at 4 k-points): 68 s on 16 vCPUs (AMD EPYC).", "Our DFT code, r²SCAN single point with band energies (12 atoms, 162 k-points, bands at 4 k-points): 10 s on 4 vCPUs (AMD EPYC 9R45).", "Our DFT code, r²SCAN DFPT Γ-point phonons, permittivity and Born charges with their ground state (12 atoms, 5×5×5 k-mesh, further k-points of its own for the field's response): 3.0 min on 4 vCPUs (Intel Xeon Platinum 8488C).", "pydefect, finite-size charge corrections, 29 runs: 2 to 6 s each on 4 vCPUs, summing to 71 s.", "Its runs, timed or not, include those on the perfect crystal, and the semilocal search for the defect's structures."]}}